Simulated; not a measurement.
{"formula": "Al4SiO8", "space_group": "C2/m", "property": "vacancy", "of": {"defect": "O vacancy", "site": ["O", "4i", 0.4427, 0, 0.0728], "charge": 0}, "method": {"name": "r²SCAN supercell, relaxed in a fixed cell", "program": "dft", "known_error": "In 25 pure metals the vacancy's energy was 0.3 eV from the measured one on average and up to 1.1 eV off, and O's in twelve oxides 0.8 eV and up to 1.9; no alloy or metallic compound was checked, and of magnetic compounds only two oxides, whose O vacancies were 0.3 and 0.9 eV too high."}, "notes": ["It is in a supercell of 104 atoms that repeats every 10.7 Å.", "In the compound the chemical potential of O is at most its element's, and wherever it is lower, the vacancy costs less by as much.", "Only the neutral defect was calculated, though in a crystal with a gap a charged one may cost less.", "An element's sites are numbered in the order in which the structure lists them.", "The remaining notes are on the crystal's structure and ground state.", "The gap in r²SCAN is typically 20 to 30% too narrow, by our tests."], "structure": {"cell": {"a": 11.779, "b": 2.854, "c": 9.036, "beta": 125.56}, "sites": [["Al", "4i", 0.2415, 0, 0.6399], ["Al", "4i", 0.4611, 0, 0.2804], ["Si", "2a", 0, 0, 0], ["O", "4i", 0.1116, 0, 0.6974], ["O", "4i", 0.1577, 0, 0.2116], ["O", "4i", 0.3558, 0, 0.5391], ["O", "4i", 0.4427, 0, 0.0728]], "relaxed_in": "r²SCAN", "starting_structure": "a calculated one from the Open Quantum Materials Database"}, "values": {"formation_energy_with_its_atom_put_in_its_element_eV": 6.61, "the_same_with_no_atom_moved_eV": 6.94, "element_as": "O₂ molecules", "change_of_net_moment_muB": 0.0}, "ground_state": {"method": "r²SCAN", "program": "dft", "energy_above_hull_meV_per_atom": 61, "magnetic_order": "none"}, "notes_on_the_results": {"notes": ["Of the sites that DFT relaxed, the cheapest is O4.", "Relaxing moves the nearest atoms: 1 Al by 0.26 Å inwards; 2 Si by 0.03 Å outwards.", "The crystal's gap in r²SCAN is 5.53 eV, and the vacancy leaves 2.0 electrons in it, about 1.8 eV above the valence band. Its empty levels lie down to about 0.2 eV under the conduction band.", "A learned potential (PET-OMat) gave DFT its first guesses, and found no other low minimum by pushing the atoms around this vacancy. Also relaxed: O1, 0.06 eV higher (its largest move is Al's 0.15 Å and its highest filled level lies about 1.0 eV above the valence band); O2, 0.54 eV higher (its largest move is Si's 0.11 Å and its highest filled level lies about 2.0 eV above the valence band); O3, 0.67 eV higher (its largest move is Al's 0.24 Å and its highest filled level lies about 1.7 eV above the valence band)."]}, "run_times": {"this_property": ["The learned potential PET-OMat, relaxations of a supercell with a vacancy (103 atoms, 4 defect positions): 1.9 min on 16 vCPUs (AMD EPYC).", "r²SCAN relaxation in a fixed cell, 5 runs (9 k-points): from 54 s (103 atoms, 5 steps) to 2.5 min (103 atoms, 6 steps) on 4 vCPUs, summing to 7.5 min.", "r²SCAN single point, 2 runs (103 atoms, 9 k-points, spin-polarised): 4 s each on one H100 GPU.", "r²SCAN single point, 8 runs: from 10 s (13 atoms, 128 k-points) to 2.5 min (103 atoms, 9 k-points, spin-polarised) on 4 vCPUs, summing to 7.8 min.", "r²SCAN single point, 6 runs (103 atoms): from 19 s (16 k-points) to 88 s (9 k-points, spin-polarised) on 16 vCPUs, summing to 4.6 min.", "Together these used 2.7 vCPU-hours and 8 s of an H100.", "Its runs, timed or not, include those on the perfect crystal, but not any shared ones behind its element's energy."]}}